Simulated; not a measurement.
{"formula": "Y2PdGe6", "space_group": "Amm2", "property": "electric field gradients and quadrupole couplings", "method": {"name": "r²SCAN", "program": "our DFT code", "known_error": "In our tests on 74 crystals, 83 quadrupole couplings of various elements lay typically 10% from the measured ones, and within 25% four times in five, though small ones can be far off."}, "notes": ["The gradients are for atoms at rest. Vzz is the tensor's principal value of largest size. A coupling is the size of eQVzz/h, for the isotope's tabulated quadrupole moment Q (Stone, IAEA, INDC(NDS)-0833, 2021). A site's number counts its element's sites in the structure's order.", "The gradient at Pd is what is left of large parts that cancel. In our repeats of gradients over 0.3 × 10²¹ V/m² that passed our other checks, our DFT code's and VASP's sizes differed by over a quarter at 3 of 36 sites of Pd and 12 of 55 of Pt."], "caution": "Some of these results are doubtful; see the notes after them.", "values": {"sites": {"Y1": {"Vzz_1e21_V_per_m2": 3.93, "asymmetry": 0.43}, "Y2": {"Vzz_1e21_V_per_m2": 1.56, "asymmetry": 0.44}, "Pd": {"Vzz_1e21_V_per_m2": -3.72, "asymmetry": 0.22, "isotope": "105Pd", "quadrupole_coupling_size_MHz": 59.4, "highest_NQR_line_MHz": 17.6}, "Ge1": {"Vzz_1e21_V_per_m2": -7.82, "asymmetry": 0.86, "Vzz_axis": "along c (towards a neighbouring Ge)", "isotope": "73Ge", "quadrupole_coupling_size_MHz": 37.1, "highest_NQR_line_MHz": 5.79}, "Ge2": {"Vzz_1e21_V_per_m2": -7.61, "asymmetry": 0.9, "Vzz_axis": "along c (towards a neighbouring Ge)", "isotope": "73Ge", "quadrupole_coupling_size_MHz": 36.0, "highest_NQR_line_MHz": 5.59}, "Ge3": {"Vzz_1e21_V_per_m2": 9.57, "asymmetry": 0.63, "Vzz_axis": "along a", "isotope": "73Ge", "quadrupole_coupling_size_MHz": 45.4, "highest_NQR_line_MHz": 7.31}, "Ge4": {"Vzz_1e21_V_per_m2": -7.83, "asymmetry": 0.85, "Vzz_axis": "along c (towards a neighbouring Ge)", "isotope": "73Ge", "quadrupole_coupling_size_MHz": 37.1, "highest_NQR_line_MHz": 5.81}, "Ge5": {"Vzz_1e21_V_per_m2": 5.33, "asymmetry": 0.49, "Vzz_axis": "along b", "isotope": "73Ge", "quadrupole_coupling_size_MHz": 25.3, "highest_NQR_line_MHz": 4.13}, "Ge6": {"Vzz_1e21_V_per_m2": -9.07, "asymmetry": 0.18, "Vzz_axis": "along a", "isotope": "73Ge", "quadrupole_coupling_size_MHz": 43.0, "highest_NQR_line_MHz": 7.15}}}, "structure": {"cell": {"a": 4.091, "b": 4.019, "c": 21.913}, "sites": [["Y", "2a", 0, 0, 0], ["Y", "2a", 0, 0, 0.3364], ["Pd", "2b", 0.5, 0, 0.5577], ["Ge", "2a", 0, 0, 0.6218], ["Ge", "2a", 0, 0, 0.7343], ["Ge", "2b", 0.5, 0, 0.123], ["Ge", "2b", 0.5, 0, 0.2359], ["Ge", "2b", 0.5, 0, 0.4476], ["Ge", "2b", 0.5, 0, 0.8779]], "relaxed_in": "r²SCAN", "starting_structure": "a calculated one from the Materials Project"}, "ground_state": {"method": "r²SCAN", "program": "our DFT code", "energy_above_hull_meV_per_atom": 85, "magnetic_order": "none"}, "notes_on_the_results": {"notes": ["By Löwdin's projections, Ge3's p orbital along the axis of Vzz holds 0.83 electrons, and the two across it 0.94 each on average; Ge4's p orbital along the axis of Vzz holds 0.93 electrons, and the two across it 0.84 each on average; Ge6's p orbital along the axis of Vzz holds 1.12 electrons, and the two across it 0.89 each on average. These counts move charge from anions to cations, so they compare only between sites with like neighbours, and to about 0.03 electron. In our tests such counts followed large changes of a gradient, but not always those of about 10%.", "At Y1, Y2 and Pd, a coarser mesh of k-points may change the gradient by up to a quarter, or by 0.04 × 10²¹ V/m² where it is small.", "Where the asymmetry is near 1, Vzz's sign and axis say little.", "The remaining notes are on the crystal's structure and ground state.", "The crystal lies 85 meV per atom above another structure of this formula, one built by analogy with a form of Dy₂PdGe₆, in space group Cmce."]}, "run_times": {"this_property": ["Our DFT code, r²SCAN single point with electric field gradients, 2 runs (9 atoms): 27 s (1,404 k-points) and 43 s (2,340 k-points) on 16 vCPUs.", "Our DFT code, r²SCAN single point (9 atoms, 560 k-points): 68 s on 4 vCPUs (Intel Xeon).", "Together these used 23 vCPU-minutes."]}}